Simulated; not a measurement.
{"formula": "CaScS2F", "space_group": "P4/nmm", "property": "infrared spectrum", "method": {"name": "r²SCAN, from the harmonic vibrations at Γ and the Born charges", "program": "dft", "known_error": "In our tests of r²SCAN on 200 measured infrared and Raman lines of 41 crystals, half of the frequencies were within 1.6% and nine in ten within 7%, soft ones worst, but no intensity was compared with a measurement."}, "notes": ["By symmetry, the optical modes are 4A1g + B1g + 5Eg, seen in Raman spectra alone; and 4A2u + 4Eu, seen in infrared spectra alone.", "Only a few kinds of bond are examined in naming a mode's motion, so it may also stretch others.", "The lines are at their harmonic, transverse frequencies. Stability away from Γ wasn't calculated. Intensities are areas, averaged over directions and for a mole of the formula as it's written. A relative one has the largest as 100, and is null where symmetry forbids the line. Brackets give the direction of the field that is absorbed. Only the main shares of the kinetic energy are given."], "caution": "Some of these results are doubtful; see the notes after them.", "values": {"infrared_active_lines": 8, "strongest_line_cm-1": 210, "its_intensity_km_per_mol": 984, "total_intensity_km_per_mol": 2948, "highest_polar_longitudinal_frequency_cm-1": 472, "lines": [{"frequency_cm-1": 49, "symmetry": "Eu (⊥ c)", "relative_intensity": 2, "raman_active": false, "kinetic_energy": "Sc 36%, S 28%, Ca 24%"}, {"frequency_cm-1": 87, "symmetry": "Eg", "relative_intensity": null, "raman_active": true, "kinetic_energy": "Sc 82%, S 18%"}, {"frequency_cm-1": 117, "symmetry": "Eg", "relative_intensity": null, "raman_active": true, "kinetic_energy": "S 73%, Ca 26%"}, {"frequency_cm-1": 128, "symmetry": "A2u (∥ c)", "relative_intensity": 10, "raman_active": false, "kinetic_energy": "Ca 49%, S 34%"}, {"frequency_cm-1": 157, "symmetry": "A1g", "relative_intensity": null, "raman_active": true, "kinetic_energy": "Sc 57%, S 38%"}, {"frequency_cm-1": 163, "symmetry": "Eu (⊥ c)", "relative_intensity": 42, "raman_active": false, "kinetic_energy": "S 68%, Ca 16%"}, {"frequency_cm-1": 194, "symmetry": "Eg", "relative_intensity": null, "raman_active": true, "kinetic_energy": "Ca 70%, S 26%"}, {"frequency_cm-1": 210, "symmetry": "Eu (⊥ c)", "relative_intensity": 100, "raman_active": false, "kinetic_energy": "S 65%, Sc 34%", "motion": "stretches Sc–S"}, {"frequency_cm-1": 220, "symmetry": "A1g", "relative_intensity": null, "raman_active": true, "kinetic_energy": "S 99%", "motion": "stretches Sc–S"}, {"frequency_cm-1": 242, "symmetry": "Eg", "relative_intensity": null, "raman_active": true, "kinetic_energy": "S 82%, Sc 17%", "motion": "stretches Sc–S"}, {"frequency_cm-1": 252, "symmetry": "B1g", "relative_intensity": null, "raman_active": true, "kinetic_energy": "F 100%", "motion": "stretches Ca–F"}, {"frequency_cm-1": 260, "symmetry": "A2u (∥ c)", "relative_intensity": 15, "raman_active": false, "kinetic_energy": "S 55%, Sc 32%", "motion": "stretches Sc–S"}, {"frequency_cm-1": 270, "symmetry": "Eu (⊥ c)", "relative_intensity": 45, "raman_active": false, "kinetic_energy": "F 63%, Ca 36%", "motion": "stretches Ca–F"}, {"frequency_cm-1": 281, "symmetry": "A1g", "relative_intensity": null, "raman_active": true, "kinetic_energy": "Ca 93%"}, {"frequency_cm-1": 323, "symmetry": "A2u (∥ c)", "relative_intensity": 86, "raman_active": false, "kinetic_energy": "F 40%, S 35%, Ca 19%", "motion": "stretches Ca–F"}, {"frequency_cm-1": 370, "symmetry": "Eg", "relative_intensity": null, "raman_active": true, "kinetic_energy": "F 96%", "motion": "stretches Ca–F"}, {"frequency_cm-1": 463, "symmetry": "A1g", "relative_intensity": null, "raman_active": true, "kinetic_energy": "S 62%, Sc 36%", "motion": "stretches Sc–S"}, {"frequency_cm-1": 464, "symmetry": "A2u (∥ c)", "relative_intensity": 0, "raman_active": false, "kinetic_energy": "S 39%, Sc 28%, F 26%", "motion": "stretches Sc–S"}]}, "structure": {"origin_choice": 2, "cell": {"a": 3.747, "c": 13.193}, "sites": [["Ca", "2c", 0.25, 0.25, 0.1031], ["Sc", "2c", 0.25, 0.25, 0.6191], ["S", "2c", 0.25, 0.25, 0.4098], ["S", "2c", 0.25, 0.25, 0.7957], ["F", "2a", 0.75, 0.25, 0]], "relaxed_in": "r²SCAN", "starting_structure": "a calculated one from the Alexandria database"}, "ground_state": {"method": "r²SCAN", "program": "dft", "energy_above_hull_meV_per_atom": 70, "magnetic_order": "none"}, "notes_on_the_results": {"notes": ["The second strongest line, at 323 cm⁻¹, is 86% as strong as the strongest, so a small error could make them change places.", "The Born charges, as means over directions and each element's atoms, are 2.91 for Ca, 3.35 for Sc, −2.28 for S and −1.70 for F. A line's dipole needn't follow from the mean Born charges, since their principal values run from 2.52 to 3.69 for Ca, from −3.18 to −1.18 for S and from −2.60 to −1.25 for F.", "The remaining notes are on the crystal's structure and ground state.", "In r²SCAN, a gap as narrow as this crystal's is often half the real one, or less."]}, "run_times": {"this_property": ["r²SCAN DFPT Γ-point phonons, permittivity and Born charges with their ground state (10 atoms, 196 k-points, further k-points of its own for the field's response): 51 s on 16 vCPUs (Intel Xeon)."]}}